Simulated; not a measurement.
{"formula": "InF2", "space_group": "C2/c", "property": "Seebeck coefficient against doping and temperature", "of": {"carriers": "holes"}, "method": {"name": "Boltzmann equation at a constant relaxation time, on r²SCAN's bands with spin–orbit coupling", "program": "The DFT code and BoltzTraP2 26.3.1", "known_error": "In our only tests with gaps over 1 eV in r²SCAN, on three oxides and TiCoSb, whose gaps reach 2.2 eV, it fell short of all 14 measured coefficients, typically by a third."}, "notes": ["BoltzTraP2 interpolated the bands from 221 k-points that symmetry leaves distinct, and misses further points near the edges by about 1 meV.", "Each mass is that of one parabolic band with as many holes and the same conductivity or Seebeck coefficient.", "While one sign of carrier conducts, the coefficient depends on how the relaxation time changes with energy, and not on its length. The second set of values has scattering in proportion to the density of states, which in doped crystals missed measurements by more, nearly always falling short, and sometimes had the wrong sign.", "The highest power factor is sought among the dopings of 10¹⁷ to 10²¹ per cm³ that give the coefficient the carriers' own sign, and leave the Fermi level within 0.5 eV of the gap.", "Doping only moves the Fermi level in the static crystal's bands, which is crude at 10²¹ per cm³. Phonon drag and polarons are left out, and whether the crystal can be so doped or so heated isn't calculated.", "The remaining notes are on the crystal's structure and ground state.", "The gap of a halide in r²SCAN is typically 25 to 35% too narrow, by our tests."], "caution": "Some of these results are doubtful; see the notes after them.", "structure": {"cell": {"a": 13.382, "b": 5.287, "c": 5.829, "beta": 106.36}, "sites": [["In", "4c", 0.25, 0.25, 0], ["In", "4e", 0, 0.2457, 0.25], ["F", "8f", 0.1045, 0.405, 0.9522], ["F", "8f", 0.2037, 0.0633, 0.6682]], "relaxed_in": "r²SCAN", "starting_structure": "a calculated one from the Alexandria database"}, "values": {"net_doping_per_cm3": [1e+18, 1e+19, 1e+20, 1e+21], "seebeck_coefficient_microvolt_per_K": {"300 K": [568, 371, 184, 41], "600 K": [648, 450, 255, 78], "900 K": [688, 491, 294, 107]}, "seebeck_coefficient_with_scattering_by_density_of_states_microvolt_per_K": {"300 K": [510, 315, 142, 32], "600 K": [612, 414, 224, 62], "900 K": [651, 462, 267, 85]}, "seebeck_coefficient_by_axis_microvolt_per_K": {"best conducting": {"300 K": [570, 372, 186, 41], "600 K": [650, 451, 256, 78], "900 K": [689, 492, 294, 107]}, "second": {"300 K": [571, 374, 187, 42], "600 K": [651, 453, 257, 80], "900 K": [690, 493, 296, 107]}, "third": {"300 K": [515, 317, 123, -17], "600 K": [573, 375, 176, -10], "900 K": [562, 407, 208, 10]}}, "conductivity_over_relaxation_time_1e18_per_ohm_m_s": {"300 K": [0.024, 0.24, 2.4, 20], "600 K": [0.022, 0.22, 2.2, 19], "900 K": [0.021, 0.21, 2.0, 18]}, "conductivity_over_relaxation_time_by_axis_1e18_per_ohm_m_s": {"best conducting": {"300 K": [0.049, 0.49, 4.8, 41], "600 K": [0.045, 0.45, 4.4, 39], "900 K": [0.042, 0.42, 4.2, 37]}, "second": {"300 K": [0.022, 0.21, 2.1, 18], "600 K": [0.02, 0.2, 2.0, 18], "900 K": [0.019, 0.19, 1.9, 17]}, "third": {"300 K": [0.0026, 0.025, 0.2, 0.36], "600 K": [0.0014, 0.014, 0.12, 0.34], "900 K": [0.0009, 0.0087, 0.078, 0.3]}}, "undoped_seebeck_coefficient_microvolt_per_K": {"900 K": -329}, "undoped_seebeck_coefficient_with_scattering_by_density_of_states_microvolt_per_K": {"900 K": -718}, "undoped_seebeck_coefficient_by_axis_microvolt_per_K": {"best conducting": {"900 K": 20}, "second": {"900 K": -313}, "third": {"900 K": -861}}, "undoped_conductivity_over_relaxation_time_1e18_per_ohm_m_s": {"900 K": 0.0014}, "undoped_conductivity_over_relaxation_time_by_axis_1e18_per_ohm_m_s": {"best conducting": {"900 K": 0.0017}, "second": {"900 K": 0.0012}, "third": {"900 K": 0.0012}}, "undoped_carriers_of_each_sign_per_cm3": {"900 K": 1.9e+16}, "fermi_level_below_the_valence_band_top_eV": {"300 K": [-0.1, -0.04, 0.03, 0.2], "600 K": [-0.27, -0.15, -0.02, 0.19], "900 K": [-0.45, -0.27, -0.08, 0.18]}, "conductivity_mass_in_electron_masses": {"300 K": [1.2, 1.2, 1.2, 1.4], "600 K": [1.3, 1.3, 1.3, 1.5], "900 K": [1.4, 1.4, 1.4, 1.6]}, "seebeck_mass_in_electron_masses": {"300 K": [1.8, 1.8, 1.8, 1.4], "600 K": [1.7, 1.7, 1.6, 1.3], "900 K": [1.5, 1.5, 1.5, 1.3]}, "highest_power_factor_over_relaxation_time_1e10_W_per_m_K2_s": {"300 K": 8.4, "600 K": 17, "900 K": 25}, "doping_at_that_power_factor_per_cm3": {"300 K": 2e+20, "600 K": 3e+20, "900 K": 4e+20}, "seebeck_coefficient_at_that_power_factor_microvolt_per_K": {"300 K": 148, "600 K": 167, "900 K": 172}, "gap_of_these_bands_eV": 1.37}, "ground_state": {"method": "r²SCAN", "program": "dft", "energy_above_hull_meV_per_atom": 0, "magnetic_order": "none"}, "notes_on_the_results": {"notes": ["The bands have a gap of 1.37 eV, against a gap of 1.37 eV without spin–orbit coupling.", "Within 0.3 eV of their top, the valence bands have maxima at the zone-boundary point k = (1, 0, 0) (one valley). Here k is in the reciprocal axes of the conventional cell. Valleys with a barrier of under 15 meV between them count as one.", "The undoped values hang on the gap, and the coefficient above all on the assumption that electrons and holes have the same relaxation time. At 900 K they hold only for a perfect crystal, since a real one's defects can outnumber so few carriers. At 300 and 600 K the gap is too wide for the sums to give them.", "The values without an axis are for grains of all orientations side by side. In so low a symmetry the axes are the conductivity's principal ones, which are found anew at each doping and temperature. It can conduct under 5% as well along the third as it does at best, so the coefficient there is of little use, and a few carriers of the other sign can set it."]}, "run_times": {"this_property": ["r²SCAN+SOC single point with band energies, 3 runs (12 atoms, 48 k-points): from 10 s (bands at 44 k-points) to 20 s (bands at 135 k-points) on 16 vCPUs (AMD EPYC), summing to 44 s.", "BoltzTraP2, band interpolation and Boltzmann transport (12 atoms, 3 bands, 221 irreducible k-points): 5 s on 4 vCPUs (AMD EPYC).", "BoltzTraP2, band interpolation and search for valleys (12 atoms, 3 bands, 221 irreducible k-points): 4 s on 4 vCPUs (AMD EPYC).", "Together these used 12 vCPU-minutes."]}}